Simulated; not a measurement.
{"formula": "NaCuPaS3", "space_group": "Cmcm", "property": "effective masses", "method": {"name": "r²SCAN without spin–orbit coupling or phonons, as the bare bands' conductivity masses, averaged over each edge's carriers at 300 K", "program": "The DFT code and BoltzTraP2 26.3.1"}, "notes": ["A carrier's mass is the harmonic mean over directions.", "The distance to the next band is the least at one k-point, among the states within 0.1 eV of the edge.", "The masses are averaged over magnetic domains.", "The moments are held in their order, which a real crystal may have lost at 300 K. Another order, even of nearly the same energy, can halve or double a heavy mass.", "Values are capped at 50 mₑ. A heavier mass is only rough, and the interpolation's noise can make it far too light.", "In reality an actinide's 5f bands are much changed by spin–orbit coupling and by correlation, which are left out, so the figures for any edge that is made of them are only a rough guide.", "The remaining notes are on the crystal's structure and ground state.", "Few compounds of Pa have been made, so a missing competing phase is likelier than usual.", "A partly filled 5f shell has several states in r²SCAN, and a calculation can end in one that is up to 0.1 eV per atom above the lowest, with another gap and another ranking of the magnetic orders.", "r²SCAN puts the filled 5f levels of protactinium too high and the empty ones too low, so the real gap may be much wider than r²SCAN's.", "With spin–orbit coupling a gap in r²SCAN is usually too narrow, so it needn't be nearer the real one than the gap without.", "r²SCAN can choose the wrong magnetic order, or give one to a crystal that really has none."], "caution": "Some of these results are doubtful; see the notes after them.", "values": {"electron_mass_mₑ": 5.1, "electron_masses_by_direction_mₑ": {"along a": 2.7, "along b": 8.3, "along c": 10}, "electron_density_of_states_mass_mₑ": 7.9, "effective_density_of_conduction_states_at_300_K_per_cm3": 5.5e+20, "distance_to_the_next_conduction_band_of_its_spin_eV": 0.0, "hole_mass_mₑ": 43, "hole_masses_by_direction_mₑ": {"along a": 26, "along c": "over 50", "along b": "over 50"}, "hole_density_of_states_mass_mₑ": 23, "effective_density_of_valence_states_at_300_K_per_cm3": 2.8e+21, "distance_to_the_next_valence_band_of_its_spin_eV": 0.0}, "structure": {"cell": {"a": 3.972, "b": 12.787, "c": 10.443}, "sites": [["Na", "4c", 0, 0.2506, 0.25], ["Cu", "4c", 0, 0.527, 0.25], ["Pa", "4a", 0, 0, 0], ["S", "4c", 0, 0.9238, 0.25], ["S", "8f", 0, 0.3658, 0.5738]], "relaxed_in": "r²SCAN", "starting_structure": "a calculated one from the Open Quantum Materials Database"}, "ground_state": {"method": "r²SCAN", "program": "dft", "energy_above_hull_meV_per_atom": 14, "magnetic_order": "antiferromagnetic"}, "notes_on_the_results": {"notes": ["Holes: 25.6 mₑ along a, 54 along c and 79 along b, with a harmonic mean of 42.8. Their density-of-states mass, with all bands and valleys, is 23.4 mₑ. At the edge's own wavevector, the next band of its spin lies 0.01 eV lower. Among the states within 0.1 eV of the edge, that vertical distance falls to zero.", "The gap of these bands, 0.67 eV, is well under HSE06's, 2.02, so their edges may be other states than the real ones, or have other shapes.", "The magnetic cell is twice as large as the crystal's primitive cell. That folds the bands, so the next band can be the same one, brought from another wavevector.", "The remaining notes are on the crystal's structure and ground state.", "The ground state's moments on protactinium are the spins alone, without the orbital moments that spin–orbit coupling brings. The real moments on protactinium, and their order, may be quite different, or they may vanish.", "Against the structure on which the magnetic orders were first compared, the lowest one's relaxation strains the crystal by up to 2.9%."], "on_the_method": {"known_error": "We have no test on magnets or on bands as narrow as its electrons' and holes', whose masses depend strongly on the functional, and whose real carriers often hop as small polarons."}}, "run_times": {"this_property": ["r²SCAN single point with band energies, 6 runs (24 atoms, 90 k-points, spin-polarised): from 65 s (bands at 2 k-points) to 5.0 min (bands at 261 k-points) on 16 vCPUs (Intel Xeon), summing to 20 min.", "BoltzTraP2, band interpolation and Boltzmann transport (24 atoms, 22 bands, 506 irreducible k-points): 8 s on 4 vCPUs (Intel Xeon).", "Together these used 5.3 vCPU-hours."]}}